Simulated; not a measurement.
{"formula": "Sc2MgZn3", "space_group": "P-3m1", "property": "electric field gradients and quadrupole couplings", "method": {"name": "r²SCAN", "program": "dft", "known_error": "In our tests on 74 crystals, 83 quadrupole couplings of various elements lay typically 10% from the measured ones, and within 25% four times in five, though small ones can be far off."}, "notes": ["The gradients are for atoms at rest. Vzz is the tensor's principal value of largest size. A coupling is the size of eQVzz/h, for the isotope's tabulated quadrupole moment Q (Stone, IAEA, INDC(NDS)-0833, 2021). A site's number counts its element's sites in the structure's order."], "caution": "Some of these results are doubtful; see the notes after them.", "structure": {"cell": {"a": 4.651, "c": 11.435}, "sites": [["Sc", "1a", 0, 0, 0], ["Sc", "1b", 0, 0, 0.5], ["Sc", "2d", "1/3", "2/3", 0.1717], ["Mg", "2d", "1/3", "2/3", 0.666], ["Zn", "2c", 0, 0, 0.2501], ["Zn", "2d", "1/3", "2/3", 0.4187], ["Zn", "2d", "1/3", "2/3", 0.9176]], "relaxed_in": "r²SCAN", "starting_structure": "a calculated one from the Alexandria database"}, "values": {"sites": {"Sc1": {"Vzz_1e21_V_per_m2": -1.05, "asymmetry": 0.0, "Vzz_axis": "along c (towards a neighbouring Zn)", "isotope": "45Sc", "quadrupole_coupling_size_MHz": 5.6, "highest_NQR_line_MHz": 1.2}, "Sc2": {"Vzz_1e21_V_per_m2": -0.45, "asymmetry": 0.0, "Vzz_axis": "along c (towards a neighbouring Zn)", "isotope": "45Sc", "quadrupole_coupling_size_MHz": 2.4, "highest_NQR_line_MHz": 0.515}, "Sc3": {"Vzz_1e21_V_per_m2": 0.26, "asymmetry": 0.0, "Vzz_axis": "along c (towards a neighbouring Zn)", "isotope": "45Sc", "quadrupole_coupling_size_MHz": 1.38, "highest_NQR_line_MHz": 0.297}, "Mg": {"Vzz_1e21_V_per_m2": 0.24, "asymmetry": 0.0, "isotope": "25Mg", "quadrupole_coupling_size_MHz": 1.15, "highest_NQR_line_MHz": 0.345}, "Zn1": {"Vzz_1e21_V_per_m2": -1.83, "asymmetry": 0.0, "isotope": "67Zn", "quadrupole_coupling_size_MHz": 5.39, "highest_NQR_line_MHz": 1.62}, "Zn2": {"Vzz_1e21_V_per_m2": 0.42, "asymmetry": 0.0, "isotope": "67Zn", "quadrupole_coupling_size_MHz": 1.24, "highest_NQR_line_MHz": 0.371}, "Zn3": {"Vzz_1e21_V_per_m2": 1.49, "asymmetry": 0.0, "isotope": "67Zn", "quadrupole_coupling_size_MHz": 4.4, "highest_NQR_line_MHz": 1.32}}}, "ground_state": {"method": "r²SCAN", "program": "dft", "energy_above_hull_meV_per_atom": 6, "magnetic_order": "none"}, "notes_on_the_results": {"notes": ["At Sc3, a coarser mesh of k-points changes the gradient by 6%.", "At Mg, Zn1, Zn2 and Zn3, a coarser mesh of k-points may change the gradient by up to a quarter, or by 0.04 × 10²¹ V/m² where it is small."]}, "run_times": {"this_property": ["r²SCAN single point with electric field gradients (12 atoms, 1,125 k-points): 13 s on 16 vCPUs (AMD EPYC).", "r²SCAN single point with electric field gradients (12 atoms, 540 k-points): 21 s on 4 vCPUs (AMD EPYC).", "Together these used 4.9 vCPU-minutes."]}}